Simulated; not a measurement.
{"formula": "CaY2SnC", "space_group": "P4/mmm", "property": "Mössbauer parameters", "of": {"nucleus": "119Sn"}, "method": {"name": "r²SCAN", "program": "dft", "known_error": "In our tests its isomer shifts missed 27 measured ones by 0.12 mm/s on average, and its splittings were typically a quarter off, and too large for tin(II)."}, "notes": ["The parameters are for atoms at rest. Velocities are for the γ ray of 23.87 keV. The splitting has the sign of eQVzz, for the excited level's tabulated quadrupole moment Q of −132 mb (Stone, IAEA, INDC(NDS)-0833, 2021).", "The isomer shift is against CaSnO₃ or SnO₂, from the density at the nucleus by a straight line that is fitted to the measured shifts of 27 sites. How well it ranks similar crystals hasn't been tested.", "Spin–orbit coupling is left out, which can move the gradients at and beside Sn. In our tests it moved some heavy elements' by next to nothing, and Bi's in Bi₂Se₃ by over half."], "values": {"sites": {"Sn": {"isomer_shift_mm_per_s": 1.68, "quadrupole_splitting_mm_per_s": -0.4, "Vzz_1e21_V_per_m2": 4.88, "asymmetry": 0, "Vzz_axis": "along c"}}}, "structure": {"cell": {"a": 4.905, "c": 4.937}, "sites": [["Ca", "1a", 0, 0, 0], ["Y", "2e", 0, 0.5, 0.5], ["Sn", "1c", 0.5, 0.5, 0], ["C", "1b", 0, 0, 0.5]], "relaxed_in": "r²SCAN", "starting_structure": "a calculated one from the Alexandria database"}, "ground_state": {"method": "r²SCAN", "program": "dft", "energy_above_hull_meV_per_atom": 22, "magnetic_order": "none"}, "notes_on_the_results": {"notes": ["By Löwdin's projections, Sn's valence shell holds 1.39 s and 3.43 p electrons, of which the p orbital along the axis of Vzz holds 1.10 electrons, and the two across it 1.17 each on average. These counts move charge from anions to cations, so they compare only between sites with like neighbours, and to about 0.03 electron. In our tests an imbalance of under 0.2 electron followed the gradient poorly. In a few test crystals an s electron was worth about +3.6 mm/s of shift, and a p electron −0.4."]}, "run_times": {"this_property": ["r²SCAN single point with electric field gradients, 2 runs (5 atoms): 13 s (1,458 k-points) and 20 s (3,168 k-points) on 4 vCPUs (AMD EPYC).", "r²SCAN single point (5 atoms, 686 k-points): 12 s on 4 vCPUs (AMD EPYC).", "Together these used 3.0 vCPU-minutes."]}}